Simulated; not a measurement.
{"formula": "Li2Cu2ZrSe4", "space_group": "C2/m", "property": "band gap", "method": {"name": "HSE06, without phonons or spin–orbit coupling, but for the values that name the coupling", "program": "dft", "known_error": "In our tests on nine compounds of Cu with an early transition metal, HSE06 was usually too wide, by 0.3 eV on average, and in two such oxides of Ag it was within 0.25."}, "notes": ["The change that spin–orbit coupling makes to the gap is from HSE06 made self-consistent with it."], "values": {"band_gap_eV": 0.6, "gap_type": "direct", "valence_top_at": "Γ", "conduction_bottom_at": "Γ", "least_direct_gap_eV": 0.6, "band_gap_with_spin_orbit_eV": 0.55, "least_direct_gap_with_spin_orbit_eV": 0.55}, "structure": {"cell": {"a": 14.251, "b": 3.823, "c": 7.379, "beta": 119.45}, "sites": [["Li", "4i", 0.1514, 0, 0.5278], ["Cu", "4i", 0.3183, 0, 0.0145], ["Zr", "2a", 0, 0, 0], ["Se", "4i", 0.2213, 0, 0.2236], ["Se", "4i", 0.4938, 0, 0.7351]], "relaxed_in": "r²SCAN", "starting_structure": "a calculated one, made by putting other elements into a structure from the Materials Project or the Crystallography Open Database and relaxing it with the learned potential PET-OMat"}, "ground_state": {"method": "r²SCAN", "program": "dft", "energy_above_hull_meV_per_atom": 23, "band_gap_eV": 0.09, "magnetic_order": "none"}, "run_times": {"this_property": ["HSE06 single point with band energies, 6 runs (9 atoms): from 12 s (48 k-points, bands at 2 k-points) to 49 s (80 k-points, bands at 2 k-points) on 16 vCPUs, summing to 3.3 min.", "HSE06 single point, 3 runs (9 atoms): from 12 s (80 k-points) to 46 s (48 k-points) on 16 vCPUs, summing to 75 s.", "r²SCAN+SOC single point with band energies (9 atoms, 200 k-points, with a search for the band edges over many further k-points): 86 s on 4 vCPUs (Intel Xeon 6975P-C).", "HSE06+SOC single point (9 atoms, 80 k-points): 3.5 min on 16 vCPUs (Intel Xeon).", "HSE06+SOC single point with band energies (9 atoms, 80 k-points, bands at 5 k-points): 2.3 min on 32 vCPUs (Intel Xeon).", "Together these used 3.5 vCPU-hours."]}}